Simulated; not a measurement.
{"formula": "Ba2CoTeO6", "space_group": "C2/m", "property": "band gap", "method": {"name": "HSE06, without phonons or spin–orbit coupling, but for the values that name the coupling", "program": "dft", "known_error": "In our tests on 44 magnetic insulators of 3d metals, HSE06 missed the measured gap, mostly an edge of absorption, by 0.7 eV on average, and was usually too wide."}, "notes": ["Whether the gap is direct is judged in the zone of the magnetic cell, which is twice as large as the crystal's primitive cell and folds its bands.", "Excitations within a partly filled d shell can absorb light far below this gap.", "That is with the moments along c, and is only an estimate, since a magnet's band edges may be other states in the two methods.", "The remaining notes are on the crystal's structure and ground state.", "r²SCAN+U can choose the wrong magnetic order, or give one to a crystal that really has none.", "With a U, an order of the d orbitals can distort a crystal far more than it really does."], "structure": {"cell": {"a": 10.09, "b": 5.801, "c": 14.312, "beta": 90.14}, "sites": [["Ba", "4i", 0.0008, 0, 0.7508], ["Ba", "4i", 0.3303, 0, 0.3998], ["Ba", "4i", 0.3334, 0, 0.0887], ["Co", "2a", 0, 0, 0], ["Co", "4i", 0.3359, 0, 0.6487], ["Te", "2c", 0, 0, 0.5], ["Te", "4i", 0.3334, 0, 0.8403], ["O", "4i", 0.1601, 0, 0.5738], ["O", "4i", 0.1739, 0, 0.9141], ["O", "4i", 0.4857, 0, 0.7577], ["O", "8j", 0.073, 0.2343, 0.4195], ["O", "8j", 0.0884, 0.2611, 0.084], ["O", "8j", 0.2416, 0.2716, 0.2445]], "relaxed_in": "r²SCAN+U (U = 2.3 eV on Co)", "starting_structure": "a calculated one from the Open Quantum Materials Database"}, "values": {"band_gap_eV": 3.37, "gap_type": "direct", "least_direct_gap_eV": 3.37, "band_gap_with_spin_orbit_eV": 3.37, "sizes_of_the_largest_moments_within_atomic_spheres_μB": {"Co": 2.65}}, "ground_state": {"method": "r²SCAN+U", "program": "dft", "energy_above_hull_meV_per_atom": 0, "band_gap_eV": 2.56, "band_gap_with_spin_orbit_eV": 2.56, "magnetic_order": "antiferromagnetic"}, "notes_on_the_results": {"notes": ["Spin–orbit coupling doesn't change the gap in r²SCAN+U on this structure, and so is taken not to change HSE06's.", "The remaining notes are on the crystal's structure and ground state.", "The crystal's relaxation began in space group P-3m1 with 30 atoms in the primitive cell, and didn't keep that symmetry."]}, "run_times": {"this_property": ["HSE06 single point with band energies (60 atoms, 8 k-points, bands at 5 k-points, spin-polarised): 1.8 min on 32 vCPUs (AMD EPYC)."]}}